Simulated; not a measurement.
{"formula": "HfRu2RhB", "space_group": "P4/mmm", "property": "optical response and colour of a metal", "method": {"name": "r²SCAN", "program": "dft", "known_error": "In our tests on 21 metals, its reflectance near 633 nm missed the measured one by 4 percentage points in the median, but by 19 to 28 in copper, TiN and AuAl₂, and in an earlier test by 38 in VN."}, "notes": ["The spectrum is that of independent particles, without local fields or spin–orbit coupling. The free electrons' damping isn't calculated, but taken as 0.1 eV. The transitions between bands are smeared by 0.1 eV, and their lifetimes, which would smooth peaks and dips, are left out.", "A reflectance is a flat surface's at normal incidence, and the colour is that of its mirror reflection in daylight. They and ε are means over polarisations. The film is free-standing and has that mean ε, and the sunlight is AM1.5G. The sphere is far smaller than the wavelength, and a value for a range is a mean over photon energy.", "The lowest plasmon is taken as the first energy at which ε₁ rises through zero with an ε₂ under 2, or under 5 if that zero is sharp. The strongest peak of energy loss can lie far higher. Over 8 eV ε₁ often grazes zero, so the plasmon can be many eV wide, and another zero could have counted. Its energy hasn't been tested against measurement."], "structure": {"cell": {"a": 4.109, "c": 4.047}, "sites": [["Hf", "1a", 0, 0, 0], ["Ru", "2e", 0, 0.5, 0.5], ["Rh", "1c", 0.5, 0.5, 0], ["B", "1d", 0.5, 0.5, 0.5]], "relaxed_in": "r²SCAN", "starting_structure": "a calculated one from the Alexandria database"}, "values": {"unscreened_plasma_energy_of_free_electrons_eV": 3.99, "least_unscreened_plasma_energy_over_polarisations_eV": 3.33, "polarisation_of_plasmon_and_onset": "across c", "lowest_plasmon_eV": 13.47, "interband_onset_eV": null, "reflectance_percent": {"450 nm": 50, "550 nm": 45, "633 nm": 45, "650 nm": 45}, "permittivity_at_633_nm": {"ε1": 14, "ε2": 16}, "interband_ε2": {"0.5 eV": 20, "0.75 eV": 21, "1 eV": 17, "1.25 eV": 13, "1.5 eV": 16, "2 eV": 16, "3 eV": 28, "5 eV": 12}, "colour_CIELAB": {"L*": 73, "a*": 2, "b*": -5, "C*": 6}, "sunlight_absorbed_by_an_opaque_piece_percent": 51, "daylight_through_a_10_nm_film_percent": 24, "width_of_hyperbolic_range_eV": 0.0, "absorption_of_a_small_sphere_in_water_um2_per_um3": {"400 to 700 nm": 6.4, "700 to 1350 nm": 5.0}, "mean_interband_ε2_from_800_to_2500_nm": 17}, "ground_state": {"method": "r²SCAN", "program": "dft", "energy_above_hull_meV_per_atom": 25, "magnetic_order": "none"}, "notes_on_the_results": {"notes": ["The free electrons' plasma energy is 3.99 eV (4.3 across c and 3.3 along c). The plasmon is given for light polarised across c, where the crystal conducts best. That polarisation's ε₁ first rises through zero at 1.03 eV, but with an ε₂ of 13 that is too damped to count as a plasmon. The lowest zero that is sharp, or has little loss, is the plasmon at 13.47 eV.", "Up to 8 eV, the mean ε₂ of the transitions between bands has a local peak of 32 at 3.2 eV. For light polarised across c, the ε₂ of the transitions between bands is already over 1 at 0.3 eV, the lowest energy that is looked at, so no onset is given. A clear window, in which it stays under 1 just above the plasmon, is looked for only where the plasmon lies under 5 eV.", "At 633 nm, depending on the polarisation, it reflects 44% across c and 47% along c, a contrast of 3 points.", "Between 0.5 and 5 eV, a small sphere of it in water absorbs with its most prominent peak at 1.08 eV, where its cross-section for each volume is 6.3 μm² per μm³ and ε is 2.0 + 12i for the polarisation that absorbs most. By 5 eV that cross-section has risen further, to 43. The sphere's plasmon needs ε₁ near −3.5 and a small ε₂.", "From 0.53 eV to 1.03 eV, ε₁ is negative for one polarisation and positive for another, and that is the widest of several such stretches. But to count as hyperbolic it has to be larger in size than ε₂ in both, and no such range is 0.05 eV wide. Within that stretch it comes nearest at 0.62 eV, where ε is −23 + 31i across c and 13 + 17i along c."]}, "run_times": {"this_property": ["r²SCAN single point with independent-particle optics (5 atoms, 864 k-points, 82 bands, k·p interpolation between the k-points): 56 s on 4 vCPUs (AMD EPYC)."]}}